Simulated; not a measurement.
{"formula": "AgBiF4", "space_group": "P4/mmm", "property": "point defect", "of": {"defect": "Ag vacancy"}, "method": {"name": "r²SCAN supercell at one k-point, searched from several starting structures in PBEsol, corrected for its size, and set against HSE06's band edges", "program": "VASP 6.6.1, with our DFT code for the band edges and the permittivity, and pydefect 0.10.1 for the correction"}, "notes": ["Charges from +3 to −1 were calculated, in a supercell of 48 atoms whose images lie 9.8 Å apart. There, at one mean-value k-point, away from Γ, VASP relaxed twelve defect structures with PBEsol, and then, with r²SCAN, the best at each charge that the defect held. A relaxation stops, often at its first step in the second functional, once it is predicted to gain under 4 meV more in the first or 8 meV in the second, and that gain is counted. One that runs out of steps may have up to 50 meV left. The size correction (after Kumagai and Oba) uses a static permittivity of 9 to 75 by axis.", "The band edges are HSE06's, by our DFT code, 3.8 eV apart. Aligned by the mean electrostatic potential, HSE06's valence-band top lies 1.08 eV below r²SCAN's, and its conduction-band bottom 0.45 eV above r²SCAN's, whose gap is 2.28 eV with the supercell's settings. These values leave out spin–orbit coupling, which narrows the ground state's gap by 0.49 eV. Unless it is said below, a deep level stays put while those edges move, so its depth changes by that edge's shift.", "The remaining notes are on the crystal's structure and ground state.", "r²SCAN puts Cu's and Ag's filled d levels too high, so such a compound's gap is typically 1 to 2 eV too narrow, and can close.", "With spin–orbit coupling a gap in r²SCAN is usually too narrow, so it needn't be nearer the real one than the gap without."], "caution": "Some of these results are doubtful; see the notes after them.", "values": {"stable_charges": null, "transition_levels": null, "formation_energy_with_fermi_level_at_valence_band_top_eV": null, "formation_energy_with_fermi_level_in_mid_gap_eV": null}, "structure": {"cell": {"a": 3.957, "c": 5.816}, "sites": [["Ag", "1a", 0, 0, 0], ["Bi", "1d", 0.5, 0.5, 0.5], ["F", "4i", 0, 0.5, 0.2734]], "relaxed_in": "r²SCAN", "starting_structure": "a calculated one, made by putting other elements into a structure from the Materials Project or the Crystallography Open Database and relaxing it with the learned potential PET-OMat"}, "ground_state": {"method": "r²SCAN", "program": "our DFT code", "energy_above_hull_meV_per_atom": 19, "magnetic_order": "none"}, "notes_on_the_results": {"notes": ["The defect's levels aren't settled, since at a charge of +3, +2 and +1 the whole cell rearranged. Started from the same rearrangement, the perfect supercell gains nothing that matters in PBEsol, so the rearrangement is the defect's own, and reaches too far for this cell.", "The study goes on without counting those runs of the defect, so none of the numbers below is settled. That leaves no calculated state at a charge of +3 and +1, though one there may be stable. It may lie far lower, so any formation energy below may be far too high, and any charge beyond those that were calculated is a guess. As the Fermi level rises through the gap, the defect's charge goes from 0 to −1. (0/−1) lies 1.71 eV above the valence-band top and 2.10 eV below the conduction-band bottom: its hole traps itself on a single Ag (one with 8 F neighbours). That comes from the closed shell's own orbital, counted from the band edge, which avoids the self-interaction that spreads such a carrier. This level moves with that edge, so HSE06's shift is no part of its depth. A missing state could only deepen the acceptor level.", "At a charge of −1, its 8 nearest F (at first 2.54 Å away) move about 0.1 Å outwards. At a charge of 0 the defect has the trapped hole. 80% of its orbital is on one Ag. The Ag's 8 bonds to F, of 2.49 to 2.56 Å, change by between −0.35 and +0.10 Å.", "Formation energy, not settled: −0.04 eV with the Fermi level in mid-gap (0.15 eV at the valence-band top and −1.95 eV at the conduction-band bottom), under the conditions of growth that favour the defect most, with a chemical potential, counted from the element at 0 K, of −0.59 eV for Ag, in equilibrium with solid AgF from our own calculations and solid Ag₃F₄ (structure by analogy). Under the conditions that favour it least, it costs 0.28 eV more. Where the energy is below zero, the defect would form until it had moved the Fermi level. These energies put the crystal 19 meV per atom above its competing phases of other formulas, which is within the functional's error, so it is taken as level with them, which narrows the chemical potentials' range or fixes them.", "At a charge of 0 the defect can capture an electron from the conduction-band bottom, which frees 2.10 eV. Its luminescence isn't settled, since its levels aren't, so these numbers are only for information. The atoms then move, by 4.0 amu^½ Å in mass-weighted distance, and give 1.36 eV to phonons, so the emission peaks at 0.73 eV. Of that relaxation, 0.44 eV is the correction for the cell's size, mostly for the ions' polarisation beyond it. The motion and its forces are only those within the cell. By the forces that set off that motion, the phonons' mean energy is 41 meV, and so the Huang–Rhys factor is 33. That makes the band 0.56 eV wide at half its height in the cold, and 0.69 eV at 300 K. The two states' parabolas cross 0.10 eV up, which is the classical barrier to capture without light. Any error in HSE06's gap passes into these energies.", "At a charge of +3, +2 and +1 at least one starting structure didn't settle, or rearranged the whole cell, and is left out. At a charge of +2, r²SCAN's own state would be stable. It is left out, since this method can't put a further hole's energy on the same footing as the trapped first one's, so the defect may well turn positive.", "These further numbers aren't settled. A state at a charge of +2 isn't counted, since the whole cell rearranged. A state at a charge of +1 isn't counted, since the whole cell rearranged, and some of the charge is in a band. If they are counted, then by r²SCAN's own states, at +2, +1 and −1, without the trapped one, (+2/−1) lies 1.89 eV below the conduction-band bottom, and the uncounted state at a charge of +1 misses being stable by 3.75 eV. A carrier in a wide orbital is counted from its band edge there, and moves with it from r²SCAN to HSE06. The energy of so spread a hole depends on the cell. At its one k-point, the perfect crystal's highest filled level lies 0.05 eV below the valence-band top. The formation energy in mid-gap is then −0.09 eV, under the conditions of growth that favour the defect most."], "on_the_method": {"known_error": "This sort of defect wasn't checked systematically, but donors' levels deeper than 0.1 eV were 0.4 eV from measured ones on average, and anion vacancies' 0.6 eV; formation energies were 0.5 eV off for Schottky and Frenkel pairs, nearly all in halides, and a like calculation of neutral oxygen vacancies was 0.8 eV off."}}, "run_times": {"this_property": ["Our DFT code, r²SCAN single point, 2 runs (6 atoms): 4 s (96 k-points) and 6 s (392 k-points) on 4 vCPUs (AMD EPYC).", "Our DFT code, HSE06 single point with band energies (6 atoms, 108 k-points, bands at 2 k-points): 16 s on 16 vCPUs (Intel Xeon).", "Our DFT code, r²SCAN single point with band energies (6 atoms, 216 k-points, bands at 4 k-points): 4 s on 4 vCPUs (AMD EPYC).", "Our DFT code, r²SCAN DFPT Γ-point phonons, permittivity and Born charges with their ground state (6 atoms, 150 k-points, further k-points of its own for the field's response): 51 s on 4 vCPUs (Intel Xeon).", "pydefect, finite-size charge corrections, 20 runs: 2 to 4 s each on 4 vCPUs, summing to 51 s.", "Its runs, timed or not, include those on the perfect crystal, and any on an element, but not those behind its hull of competing phases."]}}